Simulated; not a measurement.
{"formula": "Ca2ZnN2", "space_group": "I4/mmm", "property": "band gap", "method": {"name": "HSE06, without phonons or spin–orbit coupling, but for the values that name the coupling", "program": "dft", "known_error": "In our tests on 150 semiconductors to which it gave 1 to 4 eV, HSE06 missed the measured gap by 0.3 eV on average, and was up to about 1 eV too narrow in ionic ones."}, "notes": ["HSE06's band edges were sought on its k-mesh, at points where the ground state's bands lie at or near their edges, and where its own levels pointed to a narrower gap. So a place that symmetry doesn't fix is usually taken from those bands, and is only rough.", "Coordinates of k are in the reciprocal axes of the conventional cell."], "structure": {"cell": {"a": 3.572, "c": 12.503}, "sites": [["Ca", "4e", 0, 0, 0.3369], ["Zn", "2a", 0, 0, 0], ["N", "4e", 0, 0, 0.1456]], "relaxed_in": "r²SCAN", "starting_structure": "a measured one from the Crystallography Open Database"}, "values": {"band_gap_eV": 1.65, "gap_type": "indirect", "valence_top_at": "zone-boundary point k = (0, 0, 1)", "conduction_bottom_at": "near k = (0.51, 0, 0.01)", "least_direct_gap_eV": 1.97, "least_direct_gap_at": "Γ", "band_gap_with_spin_orbit_eV": 1.64}, "measured": ["The measured optical gap is about 1.6 eV, an indirect gap, at 300 K, by diffuse reflectance, on a polycrystal, taken here to be of the form with space group I4/mmm (Hinuma et al., Nature Communications, 2016).", "A measured optical gap includes the effect of vibrations, which usually narrow it, by as much as 1 eV in the widest gaps. The exciton's binding lowers it too, and only some calculations include that. It can lie above a calculated one where the gap is indirect or forbidden, or where it is read from a Tauc plot, which depends on the kind of transition that is assumed.", "Measured: band gap 1.6 eV (crystalline Ca2ZnN2, powder).", "Measured: smallest direct gap 1.9 eV (crystalline Ca2ZnN2, powder)."], "ground_state": {"method": "r²SCAN", "program": "dft", "energy_above_hull_meV_per_atom": 0, "band_gap_eV": 1.01, "magnetic_order": "none"}, "notes_on_the_results": {"notes": ["The gap with spin–orbit coupling is HSE06's, less the 0.01 eV that the coupling takes from the gap in r²SCAN on this structure."]}, "run_times": {"this_property": ["HSE06 single point with band energies (5 atoms, 243 k-points, bands at 3 k-points): 17 s on 16 vCPUs (AMD EPYC).", "r²SCAN+SOC single point with band energies (5 atoms, 147 k-points, with a search for the band edges): 7 s on 16 vCPUs (AMD EPYC).", "Together these used 6.4 vCPU-minutes.", "Of these, the runs added for a study of the band edges with spin–orbit coupling used 1.9 vCPU-minutes."]}}